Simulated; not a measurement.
{"formula": "FeNi6Al3", "space_group": "P2_1/m", "property": "magnetic ground state among collinear orders", "method": {"name": "r²SCAN", "program": "dft", "known_error": "On metals of V to Ni other than oxides and halides in our tests, it told rightly whether a magnet has a net moment or is an antiferromagnet in 82 of 96, made strong magnets' net moments 14% too large on average, and gave moments to 13 of 22 that have no magnetic order. Its competing phases and elements may have used any of our builds. Put on one zero, their energies agreed within 0.13 meV per atom in nine of ten, but about one magnetic run in fifty ended in another state."}, "notes": ["The moments are spins alone, and a site's is that within a sphere whose radius is about 0.4 of its atom's shortest bond.", "A label such as Ni2 counts that element's sites, in the structure's order.", "Moments that are too large can reverse the polarisation's sign, as they do in iron.", "r²SCAN puts the magnetic metals Cr, Fe and Co too low in energy beside many of their compounds, so one that has been made can seem unstable, most of all where that element is among its competing phases.", "In our tests r²SCAN made most magnetic metals' net moments too large, a few by over half. A weak moment can be several times too large, and even a large one may not be real."], "caution": "Some of these results are doubtful; see the notes after them.", "structure": {"cell": {"a": 6.767, "b": 4.105, "c": 8.918, "beta": 112.7}, "sites": [["Fe", "2e", 0.1275, 0.25, 0.0825], ["Ni", "2e", 0.1171, 0.25, 0.5772], ["Ni", "2e", 0.3076, 0.25, 0.3709], ["Ni", "2e", 0.5188, 0.25, 0.6763], ["Ni", "2e", 0.5151, 0.25, 0.1799], ["Ni", "2e", 0.7268, 0.25, 0.9808], ["Ni", "2e", 0.9233, 0.25, 0.7845], ["Al", "2e", 0.335, 0.25, 0.8794], ["Al", "2e", 0.7058, 0.25, 0.4831], ["Al", "2e", 0.9224, 0.25, 0.2825]], "relaxed_in": "r²SCAN", "starting_structure": "a calculated one from the Alexandria database"}, "values": {"magnetic_order": "ferromagnetic", "kind_of_order_is_decided_in_this_method": false, "net_moment_μB_per_formula_unit": 4.57, "magnetisation_T": 0.47, "site_moments_μB": {"Fe": 3.09, "Ni2": 0.36, "Ni3": 0.25, "Ni4": 0.29, "Ni5": 0.44, "Ni6": 0.43}, "spin_polarisation_at_fermi_level_percent": -27, "list_of_orders": [{"order": "parallel spins", "energy_meV_per_magnetic_atom": 0}, {"order": "spins opposed in none of the Fe–Fe pairs at 2.72 Å, all at 6.12 Å and none at 7.49 Å", "energy_meV_per_magnetic_atom": 1.6}, {"order": "spins opposed in none of the Fe–Fe pairs at 2.72 Å, all at 6.12 Å and all at 7.49 Å", "energy_meV_per_magnetic_atom": 8.6}, {"order": "spins opposed in none of the Fe–Fe pairs at 2.72 Å, none at 6.12 Å and all at 7.49 Å", "energy_meV_per_magnetic_atom": 10.1}, {"order": "spins opposed in all of the Fe–Fe pairs at 2.72 Å, none at 6.12 Å and all at 7.49 Å", "energy_meV_per_magnetic_atom": 55}]}, "ground_state": {"method": "r²SCAN", "program": "dft", "energy_above_hull_meV_per_atom": 68}, "notes_on_the_results": {"notes": ["By their coarse meshes of k-points, the list's energies can be several meV off.", "The polarisation is averaged over about 0.1 eV, and is negative since it favours the minority spin.", "The magnetic order is undecided, since the lowest states are too close to rank with confidence. One of them has opposed spins and no net moment, and the values are for another.", "This is the lowest state found from 13 collinear starts. The list's distances and energies, per Fe, are from rougher runs with fewer k-points, on the structure relaxed from parallel spins. With the two compared states relaxed and with the full k-points, the best other state lies 1.2 meV per Fe higher. The list leaves out further states, from +57 up."]}}